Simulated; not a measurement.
{"formula": "ZrTaAs", "space_group": "Pnma", "property": "orbital make-up of the electronic states", "method": {"name": "r²SCAN, with Löwdin's projections of the states", "program": "our DFT code", "known_error": "In our tests on 61 crystals, our DFT code and VASP agreed within 0.05 eV on a centre and 1 point on a share nine times in ten, but another choice of orbitals often changes a share by 10 to 60% of itself, and typically moves a centre by 0.1 eV, or by 0.3 for an early metal's d and 0.7 for a metal's p."}, "notes": ["Our DFT code projects the states on free atoms' orbitals, made orthogonal by Löwdin's method, and our own script averages over energy, so counts and shares are approximate.", "A shell's centre is the mean energy of the middle 80% of its filled states, over all its element's atoms, and its marks are the means around their 10% and 90% points. Its count includes its share of the bonds, so a formally empty shell has one too.", "Energies are from the Fermi level, and states are counted down to −17 eV. A shell may have gaps between its marks, so its centre is a mean and needn't be a level. Weight in a distant band can pull a mark far out, and the centre too.", "Densities of states are of both spins, and are converged to about 5%, except beside narrow peaks and in dips. Those at the Fermi level are averaged over about 0.1 eV, so beside a steep edge they take in its tail.", "The rest of the states lies in shells that aren't named, such as most elements' outer s, or in no orbital, as between the atoms. Most metals' empty p shells aren't projected on, so their neighbours' counts and shares take in part of that weight.", "These states are calculated without spin–orbit coupling, which would split Ta 5d."], "structure": {"cell": {"a": 7.041, "b": 3.631, "c": 8.513}, "sites": [["Zr", "4c", 0.0412, 0.25, 0.1677], ["Ta", "4c", 0.1351, 0.25, 0.5594], ["As", "4c", 0.2553, 0.25, 0.8569]], "relaxed_in": "r²SCAN", "starting_structure": "a calculated one from the Open Quantum Materials Database"}, "values": {"filled_shells": {"Zr 4d": {"electrons_per_atom": 3.2, "centre_eV": -2.59, "lower_mark_eV": -6.8, "upper_mark_eV": -0.7}, "Ta 5d": {"electrons_per_atom": 4.2, "centre_eV": -2.63, "lower_mark_eV": -6.4, "upper_mark_eV": -1.0}, "As 4s": {"electrons_per_atom": 1.4, "centre_eV": -12.68, "lower_mark_eV": -13.2, "upper_mark_eV": -10.6}, "As 4p": {"electrons_per_atom": 3.6, "centre_eV": -4.92, "lower_mark_eV": -6.5, "upper_mark_eV": -2.9}}, "states_at_the_fermi_level_per_eV_per_atom": 0.45, "mean_states_per_eV_per_atom_in_ranges_from_the_fermi_level": {"−1.5 to 0 eV": 0.43, "−0.3 to 0 eV": 0.38, "0 to 0.3 eV": 0.39, "0 to 1.5 eV": 0.6}, "shares_at_the_fermi_level_percent": {"Zr 4d": 48, "Ta 5d": 38, "As 4p": 6, "As 4s": 1, "the rest": 6}, "states_at_the_fermi_level_per_eV_per_atom_of_its_element": {"Zr 4d": 0.65, "Ta 5d": 0.51, "As 4s": 0.013, "As 4p": 0.081}}, "ground_state": {"method": "r²SCAN", "program": "our DFT code", "energy_above_hull_meV_per_atom": 0, "magnetic_order": "none"}, "notes_on_the_results": {"notes": ["Within 1.5 eV of the Fermi level the density of states, per eV and atom and averaged over about 0.1 eV, is highest (0.99) at the lower end of that range. Within 1.5 eV of the Fermi level it is lowest (0.22) at −0.50 eV."]}, "run_times": {"this_property": ["Our DFT code, r²SCAN single point with density of states (12 atoms, 200 k-points, 1,440-point k-mesh for the density of states): 33 s on 16 vCPUs (AMD EPYC)."]}}